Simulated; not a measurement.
{"formula": "SrMoN3", "space_group": "P1", "property": "doping limits", "method": {"name": "r²SCAN supercells of the charged native defects, at one k-point, corrected for their size, and set against HSE06's band edges", "program": "VASP 6.6.1, with our DFT code for the band edges and the permittivity, and pydefect 0.10.1 for the correction", "known_error": "Where two crystals' limits differed by 0.75 eV or more, the one with the lower value had reached the higher measured carrier density in 26 of 26 p-type pairs, mostly against three oxides, and 36 of 47 n-type ones, and in wide gaps the limits can be too hopeful by 0.7 eV or more."}, "notes": ["A limit is the Fermi level at which the first of these native defects costs nothing, and says nothing of whether a dopant dissolves or is shallow."], "caution": "Some of these results are doubtful; see the notes after them.", "structure": {"cell": {"a": 3.665, "b": 6.319, "c": 6.616, "alpha": 109.94, "beta": 96.42, "gamma": 90.7}, "sites": [["Sr", "1a", 0, 0, 0], ["Sr", "1a", 0.0637, 0.5366, 0.4672], ["Mo", "1a", 0.4763, 0.5125, 0.984], ["Mo", "1a", 0.5392, 0.037, 0.4802], ["N", "1a", 0.0642, 0.1056, 0.4229], ["N", "1a", 0.5127, 0.337, 0.1422], ["N", "1a", 0.5221, 0.8096, 0.1673], ["N", "1a", 0.5531, 0.8701, 0.6455], ["N", "1a", 0.6517, 0.3822, 0.6819], ["N", "1a", 0.9462, 0.4907, 0.8427]], "relaxed_in": "r²SCAN", "starting_structure": "a calculated one from the Alexandria database"}, "values": {"host_band_gap_eV": 1.42, "p_type_limit_above_valence_band_eV": 1.37, "n_type_limit_below_conduction_band_eV": -0.88, "growth_for_these_limits": "the one that needs the least gas"}, "ground_state": {"method": "r²SCAN", "program": "our DFT code", "energy_above_hull_meV_per_atom": 54, "magnetic_order": "none"}, "notes_on_the_results": {"notes": ["The limits are from vacancies of Sr, Mo and N; the vacancy of a whole N₂ group; interstitial Sr, Mo and N; the antisites Sr on Mo, Sr on N, Mo on Sr, Mo on N, N on Sr and N on Mo. Of the sites of N, only three were calculated. Net charges are in brackets, with any spin. The elements' usual charges are no guide here, so each is taken with its electrons paired at growing charges of both signs, up to one that is too great for it, and beyond 4 only as far as its ions' full charges lead. One that involves only Sr keeps its usual charge, though. Unpaired electrons are tried where one of those states has a level for them. A listed state needn't be the defect's stable one anywhere in the gap, and at a high charge may include carriers that the host traps beside it. A defect that rebuilds its bonds in a way that wasn't calculated may cost less, which would make a limit too hopeful. No group was calculated as an interstitial. The supercell has 60 atoms, and its images lie 9.7 Å apart. There, at one mean-value k-point, away from Γ, VASP relaxed 246 defect structures with PBEsol, and then, with r²SCAN, each defect's best at each charge that it held. A relaxation stops, often at its first step in the second functional, once it is predicted to gain under 4 meV more in the first or 8 meV in the second, and that gain is counted. One that runs out of steps may have up to 50 meV left. The size correction (after Kumagai and Oba) uses a static permittivity of 13 to 22 by axis.", "Aligned by the mean electrostatic potential, HSE06's valence-band top lies 0.44 eV below r²SCAN's, and its conduction-band bottom 0.15 eV above r²SCAN's, whose gap is 0.84 eV with the supercell's settings. The chemical potentials are bounded by the crystal's competing phases, calculated in our DFT code with r²SCAN at 0 K, and by N₂ at 1000 K and 1 bar, with free energies from CODATA and the NIST-JANAF tables. Any lower form of its own formula is ignored. These energies put the crystal 53 meV per atom above its competing phases of other formulas, so it is taken as level with them, which narrows the chemical potentials' range or fixes them. No growth is in equilibrium with so unstable a crystal. Its own atoms' chemical potentials are on average 0.05 eV higher than those that are used, and one element's may be many times that, which could shift a limit either way.", "p-type limit: 1.37 eV, counted from the valence-band top into the gap. With the Fermi level there, the N vacancy (+) costs nothing. This is with chemical potentials, counted from the elements at 0 K, of −2.60 eV for Sr, −1.42 eV for Mo and 0.00 eV for N, in equilibrium with solid Sr₂Mo₂N₅ (structure by analogy) and solid Sr₃Mo₂N₆ (structure by analogy). By these energies the crystal can't form from N₂ at 1000 K and 1 bar (−1.03 eV for N), so the growth that needs the least of that gas is taken, whether or not it is the best. For p-type doping it is usually the worst.", "In that growth, with the Fermi level at the valence-band top, the formation energies, in the order in which the donors would pin it, are −1.37 eV for the N vacancy (+), −1.08 eV for the N vacancy (3+), −0.42 eV for the N vacancy (2+, spin 1/2), −0.75 eV for Mo on N (5+), −0.72 eV for the N₂ vacancy (5+, spin 3/2), −0.67 eV for Mo on N (6+, spin 1/2), −0.64 eV for Mo on N (7+), −0.23 eV for the N₂ vacancy (4+, spin 1), −0.19 eV for Mo on N (4+, spin 1/2), −0.07 eV for the N₂ vacancy (2+), 0.06 eV for the Mo vacancy (4+), 0.14 eV for the Mo vacancy (3+, spin 1/2), 0.35 eV for interstitial Mo (5+, spin 1/2), 0.23 eV for the N₂ vacancy (3+, spin 1/2), 0.24 eV for N on Mo (3+, spin 1), 0.32 eV for Mo on Sr (4+), 0.29 eV for interstitial N (3+), 0.29 eV for Mo on N (3+), 0.80 eV for interstitial Mo (6+), 1.01 eV for interstitial Mo (7+, spin 1/2), 0.64 eV for N on Mo (4+, spin 1/2), 0.89 eV for interstitial Mo (4+), 0.72 eV for Mo on Sr (3+, spin 1/2), 0.84 eV for interstitial Mo (3+, spin 1/2), 0.66 eV for N on Mo (2+, spin 1/2), 0.69 eV for the Mo vacancy (2+, spin 1), 2.03 eV for Sr on Mo (5+, spin 3/2), 0.83 eV for interstitial N (2+, spin 1/2), 2.47 eV for Sr on N (5+), 1.52 eV for Sr on N (3+), 2.33 eV for N on Sr (4+, spin 1/2), 2.50 eV for Sr on Mo (4+, spin 1), 1.25 eV for Mo on N (2+, spin 1/2), 2.09 eV for interstitial Sr (3+, spin 1/2), 2.84 eV for Sr on N (4+, spin 1/2), 1.44 eV for Mo on Sr (2+), 2.64 eV for N on Sr (3+), 2.72 eV for Sr on Mo (3+, spin 1/2), 1.04 eV for interstitial N (+), 2.21 eV for interstitial Mo (2+), 2.23 eV for Sr on N (2+, spin 1/2), 2.38 eV for interstitial Sr (2+), 2.89 eV for N on Sr (2+, spin 1/2), 1.45 eV for N on Mo (+, spin 1), 1.58 eV for the Mo vacancy (+, spin 1/2), 3.29 eV for Sr on Mo (2+), 2.16 eV for Mo on Sr (+, spin 1/2), 2.31 eV for Mo on N (+), 3.14 eV for Sr on N (+), 3.34 eV for interstitial Mo (+, spin 1/2) and 3.43 eV for N on Sr (+). Where a defect costs more at a greater charge, by these energies it never takes that charge with the Fermi level in the gap. Around the N vacancy (+), its nearest N (at first 1.41 Å away) moves about 0.05 Å outwards.", "n-type limit: −0.88 eV, counted from the conduction-band bottom into the gap, and so inside the band. Only with the Fermi level there would the Sr vacancy (2−) cost nothing. This is in the same growth. The limit depends on how stable solid Sr₂Mo₂N₅ and solid Sr₃Mo₂N₆ really are, for which only a predicted structure was used.", "In that growth, with the Fermi level at the conduction-band bottom, the formation energies, in the order in which the acceptors would pin it, are 1.76 eV for the Sr vacancy (2−), 4.97 eV for N on Sr (5−), 4.30 eV for N on Sr (4−, spin 1/2), 3.38 eV for N on Sr (3−), 3.40 eV for interstitial N (3−), 7.37 eV for the Mo vacancy (6−), 6.46 eV for the Mo vacancy (5−, spin 1/2), 5.27 eV for Sr on Mo (4−), 6.04 eV for the Mo vacancy (4−, spin 1), 5.00 eV for N on Mo (3−), 5.22 eV for Sr on Mo (3−, spin 1/2), 3.50 eV for N on Sr (2−, spin 1/2), 3.52 eV for Mo on Sr (2−), 5.52 eV for the Mo vacancy (3−, spin 3/2), 1.87 eV for interstitial N (−), 4.36 eV for Sr on Mo (2−), 2.26 eV for the Sr vacancy (−, spin 1/2), 4.75 eV for N on Mo (2−, spin 1/2), 5.16 eV for interstitial Mo (2−), 7.77 eV for Mo on N (3−), 5.49 eV for the Mo vacancy (2−, spin 1), 2.84 eV for N on Mo (−), 3.07 eV for Mo on Sr (−, spin 3/2), 7.34 eV for Mo on N (2−, spin 1/2), 3.88 eV for N on Sr (−), 3.91 eV for Mo on N (−), 4.63 eV for Sr on Mo (−, spin 1/2), 4.65 eV for Sr on N (−) and 5.84 eV for the Mo vacancy (−, spin 1/2). Where a defect costs more at a greater charge, by these energies it never takes that charge with the Fermi level in the gap. Around the Sr vacancy (2−), its 7 nearest N (at first 2.58 to 3.02 Å away) move about 0.1 Å outwards.", "The N₂ vacancy (6+) is left out, since it doesn't hold that charge here, and takes electrons from the valence band or from distant atoms. The N vacancy (−), the N₂ vacancy (2−), the N₂ vacancy (−), interstitial Mo (4−), interstitial Mo (−), interstitial Mo (3−), interstitial N (2−), Sr on N (3−), Sr on N (2−), Mo on Sr (4−), Mo on Sr (3−), N on Mo (5−), N on Mo (7−), N on Mo (4−) and N on Mo (6−) are left out, since each doesn't hold that charge here, and gives electrons to the conduction band or to distant atoms. Whether a defect holds a charge was tested only in PBEsol or r²SCAN, so a state that is left out might be held with the Fermi level between r²SCAN's band edge and HSE06's. The n-type limit lies beyond r²SCAN's own band edge, so such a state could pin the Fermi level sooner. A hole or an electron in a wide orbital that is made of a band's own states is taken to move with that band's edge from r²SCAN to HSE06. The formation energies above include that change, which is 0.44 eV for the N₂ vacancy (4+, spin 1), 0.44 eV for the N₂ vacancy (3+, spin 1/2), 0.15 eV for interstitial Mo (+, spin 1/2), 0.30 eV for Mo on N (+), 0.15 eV for Mo on N (2+, spin 1/2), 0.44 eV for N on Mo (4+, spin 1/2), 0.30 eV for the Mo vacancy (6−), 0.30 eV for interstitial Mo (2−), 0.59 eV for interstitial N (3−), 0.30 eV for Sr on N (−), 0.59 eV for Mo on Sr (2−), 0.30 eV for Mo on Sr (−, spin 3/2), 0.30 eV for Mo on N (−), 0.59 eV for Mo on N (3−), 0.44 eV for Mo on N (2−, spin 1/2), 0.30 eV for N on Sr (5−) and 0.30 eV for N on Mo (−). Far inside a band, a charge state that wasn't calculated can form first. So may one that the defect doesn't hold at the band's edge. Such a limit can therefore be too hopeful, by up to about 1 eV.", "The remaining notes are on the crystal's structure and ground state.", "Learned potentials relaxed some other structures of this formula and put them higher, and DFT didn't calculate them, so one may still be lower.", "At its size, the gap in r²SCAN is typically 20 to 40% too narrow, by our tests, and can be under half the real one."]}, "run_times": {"this_property": ["Our DFT code, r²SCAN single point (10 atoms, 60 k-points): 8 s on 4 vCPUs (AMD EPYC).", "Our DFT code, HSE06 single point with band energies (10 atoms, 128 k-points, bands at 4 k-points): 2.5 min on 16 vCPUs (AMD EPYC).", "Our DFT code, r²SCAN single point with band energies (10 atoms, 128 k-points, bands at 4 k-points): 14 s on 4 vCPUs (AMD EPYC).", "Our DFT code, r²SCAN DFPT Γ-point phonons, permittivity and Born charges with their ground state (10 atoms, 180 k-points, further k-points of its own for the field's response): 71 s on 16 vCPUs (AMD EPYC).", "pydefect, finite-size charge corrections, 342 runs: 1 to 4 s each on 4 vCPUs, summing to 13 min.", "Its runs, timed or not, include those on the perfect crystal, and any on an element, but not those behind its hull of competing phases."]}}